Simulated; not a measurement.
{"formula": "Rb6HgSe4", "space_group": "P6_3mc", "property": "band gap", "method": {"name": "HSE06, without phonons or spin–orbit coupling, but for the values that name the coupling", "program": "dft", "known_error": "In our tests on 150 semiconductors to which it gave 1 to 4 eV, HSE06 missed the measured gap by 0.3 eV on average, and was up to about 1 eV too narrow in ionic ones."}, "notes": ["The change that spin–orbit coupling makes to the gap is from HSE06 made self-consistent with it.", "In our tests on 16 gaps under 4 eV, HSE06 with the coupling was 0.2 eV narrower than measured on average, and it can be 1 eV narrower in an ionic crystal."], "values": {"band_gap_eV": 2.19, "gap_type": "direct", "valence_top_at": "Γ", "conduction_bottom_at": "Γ", "least_direct_gap_eV": 2.19, "band_gap_with_spin_orbit_eV": 2.1, "least_direct_gap_with_spin_orbit_eV": 2.1}, "structure": {"cell": {"a": 10.73, "c": 8.102}, "sites": [["Rb", "6c", 0.1494, 0.8506, 0], ["Rb", "6c", 0.4756, 0.5244, 0.3185], ["Hg", "2b", "1/3", "2/3", 0.6949], ["Se", "2b", "1/3", "2/3", 0.0345], ["Se", "6c", 0.1931, 0.8069, 0.595]], "relaxed_in": "r²SCAN+rVV10", "starting_structure": "a calculated one from the Materials Project"}, "ground_state": {"method": "r²SCAN+rVV10", "program": "dft", "energy_above_hull_meV_per_atom": 0, "band_gap_eV": 1.63, "band_gap_with_spin_orbit_eV": 1.56, "magnetic_order": "none"}, "run_times": {"this_property": ["HSE06 single point with band energies (22 atoms, 3×3×3 k-mesh, bands at 4 k-points): 68 s on 32 vCPUs (AMD EPYC).", "HSE06 single point (22 atoms, 2×2×2 k-mesh): 15 s on 32 vCPUs (AMD EPYC).", "HSE06+SOC single point (22 atoms, 2×2×2 k-mesh): 96 s on 32 vCPUs (AMD EPYC).", "Together these used 95 vCPU-minutes."]}}